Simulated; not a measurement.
{"material": "Hf0.5Zr0.5O2 with Gd on 6.25% of the cation sites and compensating vacancies on 1.56% of the O sites, as a (001) film at -3% biaxial strain", "series": ["Hf0.5Zr0.5O2 with 2 X on cation sites and 1 anion vacancy, in a cell of 32 formula units, as a (001) film at -3% strain: the element X changes", "Hf0.5Zr0.5O2 with 2 Gd on cation sites and 1 anion vacancy, in a cell of 32 formula units, as a (001) film: the strain changes", "Fluorite oxides with 2 Gd on cation sites and 1 anion vacancy, in a cell of 32 formula units, as a (001) film at -3% strain: the host changes"], "method": "Plane-wave PAW DFT in our DFT code, with static nuclei, in a neutral periodic cell of 32 formula units, Hf15Zr15Gd2O63. Structures were searched with the learned potential PET-MAD, which also proposed the steps, and relaxed on r²SCAN+rVV10's forces at the k-point (¼, ¼, ¼). Values in r²SCAN, PBEsol and LDA are each relaxed again in that functional, on its own lattice, and HSE06's are single points on the r²SCAN+rVV10 structures. Energies, gaps and charges are taken on four k-points that include Γ, after a search for lower electronic states, which also tries spin in the main method, and in the others if the gap is narrow. A gap is between the last filled and the first empty level there, a defect's included. The smooth cutoff is centred at 570 eV, or 510 eV in HSE06. The film is a bulk cell with no surfaces, whose plane is held at this strain from the same composition's stress-free polar phase (positive is tensile). It can stretch and shear out of that plane. The polar phase's long axis is a, its polar and spacer layers alternate along b, and its polar axis is c. Space groups are those of the pure oxides. Each phase was tested for a plateau by relaxing its atoms further, towards 0.001 eV/Å, and then its cell if they moved, and any fall of over 0.5 meV per formula unit was kept. The cations are in one fixed quasi-random arrangement. The 4f shell of Gd is held in the core. Coordinations are Hoppe's effective ones, with their weighted bond lengths. PET-MAD tried each compensating vacancy or guest anion on each site in turn, separately in each stress-free phase. The search for the tetragonal phase leans against forms in which Hf and Zr lose their eighth bond, and of two searches for a sevenfold phase, one that keeps it whole is preferred to one that half collapses. Each rival phase is clamped to the same plane, in the lowest of the orientations that fit it best. The polar phase has the film's named orientation, and is listed again in its own lowest one, which is the fair match for its rivals. Lattices are in the first one's axes. The orientations that are tried follow the pure phase's shape and symmetry, so with dopants or vacancies an untried one can lie lower. The other methods keep the main one's orientations, which needn't be their lowest, as the functionals differ in how far they favour a denser one. A phase that wasn't found may last in an orientation that fits less well. Two cells' levels are lined up by the mean electrostatic potential at their O atoms. There is no vibrational, surface or interface energy.", "known_errors": ["The checks against measurements give mean differences, for r²SCAN+rVV10 unless another method is named. Our marks were set beforehand. A value's is in brackets, and changes between compositions or stresses have to be within 50% of their size, with 80% going the right way.", "The polar phase's lattice constants, against measured ones of HfO2 with Ce, Y or Zr and of ZrO2: 0.6% off on 16 values (mark 1%). This met our marks.", "The HSE06 gap, against a film of Hf0.5Zr0.5O2: 6% too high on 1 value (mark 10%). This met our marks.", "The tetragonal phase's energy over the monoclinic's at 0 K, against the heats of that change in hot HfO2 and ZrO2: 28% too high on 2 values (mark 30%); the change is 98% off. This missed our marks.", "Whether the dopants with which one lab found a high remanent polarisation (Y, La, Sr, Ba, Nd, Sm and Er) favour polar over monoclinic HfO2, at 6.25%, more than those with a low one (Al, Ga, In, Mg, Co and Ni): 42 of 42 pairs go the right way. This met our marks. The order within either group wasn't tested.", "Which way HfO2's phases move with more Y, Sr, Ba, Mg or Ce, against experiment: 5 of 6 go the right way. This met our marks. The wrong one is Mg's.", "Other dopants weren't checked, nor the effects of vacancies or strain.", "VASP's r²SCAN+rVV10 differs by 6% on 23 energies (of 36 meV per formula unit on average).", "In undoped crystals, on 33 energies (of 47 meV per formula unit on average), the differences from the RPA are 6% for r²SCAN+rVV10, 33% for r²SCAN, 13% for PBEsol, 35% for LDA and 50% for HSE06.", "A doped cell's stress-free phases are searched twice, the second time harder. So a lower form may remain.", "Another quasi-random arrangement of the dopants changed 84 energies between phases by 24% on average, and 28 meV per formula unit at most."], "energy_over_the_polar_phase_meV_per_formula_unit": {"monoclinic (P2₁/c)": {"r²SCAN+rVV10": -6.3, "r²SCAN": -24.9, "PBEsol": -23.7, "LDA": -8.6, "HSE06": -32.4, "methods_agree_on_the_sign": "yes"}, "antipolar orthorhombic (Pbca)": {"r²SCAN+rVV10": -85.1, "r²SCAN": -79.0, "PBEsol": -78.9, "LDA": -84.3, "HSE06": -81.0, "methods_agree_on_the_sign": "yes"}, "tetragonal (P4₂/nmc)": {"r²SCAN+rVV10": -13.1, "r²SCAN": -9.4, "PBEsol": -14.4, "LDA": -32.4, "HSE06": -14.9, "methods_agree_on_the_sign": "yes"}, "best-oriented polar": {"r²SCAN+rVV10": -61.9, "r²SCAN": -59.8, "PBEsol": -58.8, "LDA": -61.7, "HSE06": -63.8, "methods_agree_on_the_sign": "yes"}}, "lowest_of_these": {"r²SCAN+rVV10": "antipolar", "r²SCAN": "antipolar", "PBEsol": "antipolar", "LDA": "antipolar", "HSE06": "antipolar"}, "changes": {"from": "Hf0.5Zr0.5O2 with Gd on 6.25% of the cation sites and compensating vacancies on 1.56% of the O sites, as a (001) film at 0% biaxial strain", "the monoclinic (P2₁/c) phase's energy over that of the polar phase in the film's named orientation, in meV per formula unit": {"r²SCAN+rVV10": 9.8, "r²SCAN": 6.9, "PBEsol": 10.6, "LDA": 13.2, "HSE06": 8.4, "methods_agree_on_the_sign": "yes"}, "the antipolar orthorhombic (Pbca) phase's energy over that of the polar phase in the film's named orientation, in meV per formula unit": {"r²SCAN+rVV10": -74.4, "r²SCAN": -72.1, "PBEsol": -70.8, "LDA": -74.2, "HSE06": -75.8, "methods_agree_on_the_sign": "yes"}, "the tetragonal (P4₂/nmc) phase's energy over that of the polar phase in the film's named orientation, in meV per formula unit": {"r²SCAN+rVV10": -40.7, "r²SCAN": -37.6, "PBEsol": -39.5, "LDA": -49.8, "HSE06": -41.3, "methods_agree_on_the_sign": "yes"}, "the best-oriented polar phase's energy over that of the polar phase in the film's named orientation, in meV per formula unit": {"r²SCAN+rVV10": -61.9, "r²SCAN": -59.8, "PBEsol": -58.8, "LDA": -61.7, "HSE06": -63.8, "methods_agree_on_the_sign": "yes"}, "the polar phase's gap, in eV": {"r²SCAN+rVV10": 0.02, "r²SCAN": 0.02, "PBEsol": -0.01, "LDA": -0.02, "HSE06": 0.02, "methods_agree_on_the_sign": "too close to tell"}, "the polar phase's last filled and first empty levels, in eV": {"HSE06": [0.09, 0.1]}}, "phases": {"polar orthorhombic (Pca2₁)": {"search": "PET-MAD relaxed 17 starts, of which 17 kept this phase, and r²SCAN+rVV10 refined 1.", "r²SCAN+rVV10": {"a_b_c_A": [5.111, 4.906, 5.203], "angles_deg": [89.6, 90.0, 90.0], "volume_per_cation_site_A3": 32.61, "by_element": {"Gd": {"coordination": 6.4, "bond_A": 2.273, "bader_charge_e": 2.19}, "Hf": {"coordination": 6.7, "bond_A": 2.108, "bader_charge_e": 2.72}, "Zr": {"coordination": 6.6, "bond_A": 2.118, "bader_charge_e": 2.68}, "O": {"coordination": 3.4, "bond_A": 2.116, "bader_charge_e": -1.35}}, "mean_anion_shifts_from_fluorite_A": {"tetragonal_along_a": 0.332, "polar_along_c": 0.295, "antipolar_along_c": 0.295}, "mean_stress_in_the_plane_GPa": -14.7, "rms_shift_from_the_pure_phase_A": 0.12}, "r²SCAN": {"a_b_c_A": [5.126, 4.918, 5.215], "angles_deg": [89.6, 90.0, 90.0]}, "PBEsol": {"a_b_c_A": [5.101, 4.901, 5.198], "angles_deg": [89.6, 90.0, 90.0]}, "LDA": {"a_b_c_A": [5.056, 4.865, 5.16], "angles_deg": [89.5, 90.0, 90.0]}, "gap_eV": {"r²SCAN+rVV10": 3.79, "r²SCAN": 3.86, "PBEsol": 3.36, "LDA": 3.32, "HSE06": 4.89}, "lowest_sites_found": [{"what": "anion vacancy", "bonded_sites": ["Gd", "Hf", "Zr"], "nearest_dopant_A": 2.0}]}, "monoclinic (P2₁/c)": {"search": "PET-MAD relaxed 20 starts, of which 20 kept this phase, and r²SCAN+rVV10 refined 4.", "r²SCAN+rVV10": {"a_b_c_A": [5.111, 4.906, 5.442], "angles_deg": [97.5, 90.1, 90.0], "volume_per_cation_site_A3": 33.82, "by_element": {"Gd": {"coordination": 6.7, "bond_A": 2.263, "bader_charge_e": 2.18}, "Hf": {"coordination": 6.5, "bond_A": 2.096, "bader_charge_e": 2.7}, "Zr": {"coordination": 6.5, "bond_A": 2.11, "bader_charge_e": 2.67}, "O": {"coordination": 3.3, "bond_A": 2.109, "bader_charge_e": -1.35}}, "mean_stress_in_the_plane_GPa": -14.4}, "r²SCAN": {"a_b_c_A": [5.126, 4.918, 5.476], "angles_deg": [97.6, 90.1, 90.0]}, "PBEsol": {"a_b_c_A": [5.101, 4.901, 5.448], "angles_deg": [97.8, 90.1, 90.0]}, "LDA": {"a_b_c_A": [5.056, 4.865, 5.391], "angles_deg": [97.8, 90.0, 90.0]}, "gap_eV": {"r²SCAN+rVV10": 4.14, "r²SCAN": 4.2, "PBEsol": 3.68, "LDA": 3.63, "HSE06": 5.27}, "last_filled_and_first_empty_levels'_shifts_from_the_polar_phase_eV": {"HSE06": [-0.09, 0.29]}, "lowest_sites_found": [{"what": "anion vacancy", "bonded_sites": ["Hf", "Hf", "Zr"], "nearest_dopant_A": 3.4}]}, "antipolar orthorhombic (Pbca)": {"search": "PET-MAD relaxed 17 starts, of which 17 kept this phase, and r²SCAN+rVV10 refined 1.", "r²SCAN+rVV10": {"a_b_c_A": [5.111, 4.906, 5.307], "angles_deg": [90.2, 90.1, 90.0], "volume_per_cation_site_A3": 33.26, "by_element": {"Gd": {"coordination": 6.4, "bond_A": 2.284, "bader_charge_e": 2.19}, "Hf": {"coordination": 6.8, "bond_A": 2.126, "bader_charge_e": 2.72}, "Zr": {"coordination": 6.7, "bond_A": 2.139, "bader_charge_e": 2.68}, "O": {"coordination": 3.4, "bond_A": 2.136, "bader_charge_e": -1.36}}, "mean_stress_in_the_plane_GPa": -3.8}, "r²SCAN": {"a_b_c_A": [5.126, 4.918, 5.317], "angles_deg": [90.2, 90.1, 90.0]}, "PBEsol": {"a_b_c_A": [5.101, 4.901, 5.3], "angles_deg": [90.2, 90.0, 90.0]}, "LDA": {"a_b_c_A": [5.056, 4.865, 5.26], "angles_deg": [90.2, 90.0, 90.0]}, "gap_eV": {"r²SCAN+rVV10": 3.93, "r²SCAN": 4.01, "PBEsol": 3.5, "LDA": 3.45, "HSE06": 5.03}, "last_filled_and_first_empty_levels'_shifts_from_the_polar_phase_eV": {"HSE06": [-0.18, -0.04]}, "lowest_sites_found": [{"what": "anion vacancy", "bonded_sites": ["Gd", "Hf", "Zr"], "nearest_dopant_A": 2.0}]}, "tetragonal (P4₂/nmc)": {"search": "PET-MAD relaxed 18 starts, of which 18 kept this phase, and r²SCAN+rVV10 refined 2.", "r²SCAN+rVV10": {"a_b_c_A": [5.111, 4.906, 5.228], "angles_deg": [90.1, 90.2, 90.0], "volume_per_cation_site_A3": 32.77, "by_element": {"Gd": {"coordination": 7.8, "bond_A": 2.329, "bader_charge_e": 2.21}, "Hf": {"coordination": 6.4, "bond_A": 2.11, "bader_charge_e": 2.72}, "Zr": {"coordination": 6.9, "bond_A": 2.147, "bader_charge_e": 2.7}, "O": {"coordination": 3.4, "bond_A": 2.138, "bader_charge_e": -1.36}}, "mean_stress_in_the_plane_GPa": -9.7, "rms_shift_from_the_pure_phase_A": 0.14, "share_of_Hf_and_Zr_with_eight_bonds_of_those_that_vacancies_allow": 0.99}, "r²SCAN": {"a_b_c_A": [5.126, 4.918, 5.258], "angles_deg": [90.8, 90.4, 90.0]}, "PBEsol": {"a_b_c_A": [5.101, 4.901, 5.211], "angles_deg": [90.1, 90.2, 90.0]}, "LDA": {"a_b_c_A": [5.056, 4.865, 5.145]}, "gap_eV": {"r²SCAN+rVV10": 4.55, "r²SCAN": 4.58, "PBEsol": 4.01, "LDA": 3.96, "HSE06": 5.71}, "last_filled_and_first_empty_levels'_shifts_from_the_polar_phase_eV": {"HSE06": [-0.03, 0.79]}, "lowest_sites_found": [{"what": "anion vacancy", "bonded_sites": ["Hf", "Hf", "Hf", "Zr"], "nearest_dopant_A": 4.2}]}, "best-oriented polar": {"search": "PET-MAD relaxed 18 starts, of which 18 kept this phase, and r²SCAN+rVV10 refined 1.", "r²SCAN+rVV10": {"a_b_c_A": [5.111, 4.906, 5.329], "angles_deg": [90.1, 90.0, 90.0], "volume_per_cation_site_A3": 33.4, "by_element": {"Gd": {"coordination": 6.3, "bond_A": 2.285, "bader_charge_e": 2.19}, "Hf": {"coordination": 6.7, "bond_A": 2.123, "bader_charge_e": 2.72}, "Zr": {"coordination": 6.6, "bond_A": 2.133, "bader_charge_e": 2.68}, "O": {"coordination": 3.4, "bond_A": 2.131, "bader_charge_e": -1.35}}, "mean_stress_in_the_plane_GPa": -5.0}, "r²SCAN": {"a_b_c_A": [5.126, 4.918, 5.344], "angles_deg": [90.1, 90.0, 90.0]}, "PBEsol": {"a_b_c_A": [5.101, 4.901, 5.321], "angles_deg": [90.1, 90.0, 90.0]}, "LDA": {"a_b_c_A": [5.056, 4.865, 5.277], "angles_deg": [90.1, 90.0, 90.0]}, "gap_eV": {"r²SCAN+rVV10": 3.86, "r²SCAN": 3.92, "PBEsol": 3.43, "LDA": 3.39, "HSE06": 4.95}, "last_filled_and_first_empty_levels'_shifts_from_the_polar_phase_eV": {"HSE06": [-0.15, -0.08]}}, "non-polar orthorhombic (Pbcn)": {"not_found": "It wasn't found without stress, so it wasn't tried as a film."}}, "r²SCAN+rVV10_structure_of_the_polar_phase": {"cell_A": [[10.221, 0.0, 0.0], [0.0, 9.812, 0.0], [0.001, 0.072, 10.405]], "fractional_positions": {"Gd": "0.0118 0.0043 0.0055; 0.2410 0.5023 0.2570", "Hf": "0.0164 0.0117 0.4989; 0.9801 0.2400 0.7501; 0.0151 0.5134 0.5029; 0.9853 0.7392 0.2504; 0.2658 0.2402 0.5049; 0.2657 0.7435 0.5002; 0.5018 0.2359 0.2594; 0.4853 0.2396 0.7519; 0.5138 0.5119 0.9959; 0.5137 0.5139 0.4962; 0.4817 0.7440 0.2468; 0.7334 0.0100 0.7520; 0.7655 0.2419 0.0001; 0.7682 0.2417 0.5034; 0.7669 0.7366 0.9952", "Zr": "0.9809 0.2444 0.2522; 0.0147 0.5112 0.0008; 0.9810 0.7391 0.7482; 0.2368 0.0162 0.2550; 0.2313 0.0079 0.7453; 0.2619 0.2332 0.9832; 0.2325 0.5103 0.7475; 0.2654 0.7395 0.9960; 0.5160 0.0084 0.0038; 0.5170 0.0076 0.5031; 0.4832 0.7404 0.7484; 0.7407 0.0075 0.2507; 0.7299 0.5137 0.2487; 0.7306 0.5091 0.7474; 0.7664 0.7415 0.4990", "O": "0.1407 0.1612 0.1311; 0.1219 0.1573 0.3781; 0.1261 0.1509 0.6231; 0.1229 0.1526 0.8660; 0.0583 0.4141 0.1838; 0.1822 0.4157 0.4584; 0.0587 0.4174 0.6932; 0.1922 0.4183 0.9505; 0.1246 0.6607 0.1222; 0.1199 0.6509 0.3773; 0.1295 0.6499 0.6234; 0.1191 0.6437 0.8718; 0.0669 0.9202 0.2101; 0.1902 0.9223 0.4418; 0.0620 0.9131 0.6788; 0.1917 0.9083 0.9203; 0.3826 0.1394 0.1294; 0.3751 0.1102 0.3772; 0.3819 0.1067 0.6247; 0.3721 0.0971 0.8727; 0.4167 0.3545 0.4057; 0.3122 0.3334 0.6882; 0.4327 0.3393 0.9292; 0.3832 0.6099 0.1203; 0.3745 0.6178 0.3796; 0.3779 0.6014 0.6230; 0.3700 0.6023 0.8715; 0.3209 0.8535 0.1707; 0.4334 0.8460 0.4254; 0.3166 0.8382 0.6769; 0.4405 0.8363 0.9314; 0.6350 0.1474 0.1280; 0.6248 0.1471 0.3813; 0.6318 0.1491 0.6289; 0.6168 0.1480 0.8788; 0.5431 0.4139 0.1779; 0.6746 0.4078 0.4273; 0.5606 0.4104 0.6747; 0.6812 0.4119 0.9317; 0.6284 0.6496 0.1236; 0.6181 0.6507 0.3731; 0.6266 0.6472 0.6213; 0.6199 0.6480 0.8728; 0.5660 0.9182 0.1875; 0.6865 0.9132 0.4330; 0.5638 0.9144 0.6840; 0.6855 0.9147 0.9356; 0.8770 0.1143 0.1333; 0.8703 0.1048 0.3800; 0.8796 0.1015 0.6253; 0.8618 0.1104 0.8710; 0.8050 0.3429 0.1829; 0.9308 0.3428 0.4351; 0.8123 0.3378 0.6810; 0.9374 0.3352 0.9359; 0.8771 0.6043 0.1236; 0.8685 0.6033 0.3722; 0.8770 0.6017 0.6233; 0.8665 0.5944 0.8726; 0.8216 0.8425 0.1714; 0.9359 0.8378 0.4334; 0.8104 0.8375 0.6815; 0.9296 0.8255 0.9214"}}, "run_times": ["one phase's search with PET-MAD, and its r²SCAN+rVV10 relaxations in our DFT code, 3 runs (95 atoms): 1,037 to 1,419 s each on 4 vCPUs (AMD EPYC).", "one phase's search with PET-MAD, and its r²SCAN+rVV10 relaxations in our DFT code, 7 runs (95 atoms): 815 to 3,901 s each on 8 vCPUs (AMD EPYC).", "tighter r²SCAN+rVV10 relaxations of the phases in our DFT code, 6 runs (95 atoms): 45 to 137 s each on 8 vCPUs (AMD EPYC, Intel Xeon).", "one phase's r²SCAN+rVV10 relaxations in our DFT code as a clamped film, with starts and steps from PET-MAD, 5 runs (95 atoms): 187 to 711 s each on 8 vCPUs (AMD EPYC, Intel Xeon).", "r²SCAN+rVV10 single points in our DFT code, with a search for lower electronic states and Bader charges (95 atoms): 2,859 s on 8 vCPUs (Intel Xeon).", "the phases, bands and saddle relaxed again in r²SCAN, in our DFT code, with steps from PET-MAD (95 atoms): 3,643 s on 8 vCPUs (Intel Xeon).", "tighter r²SCAN relaxations of the phases in our DFT code (95 atoms): 268 s on 8 vCPUs (AMD EPYC).", "r²SCAN single points in our DFT code, with a search for lower electronic states (95 atoms): 773 s on 8 vCPUs (AMD EPYC).", "the phases, bands and saddle relaxed again in PBEsol, in our DFT code, with steps from PET-MAD (95 atoms): 2,848 s on 8 vCPUs (Intel Xeon).", "tighter PBEsol relaxations of the phases in our DFT code (95 atoms): 196 s on 8 vCPUs (Intel Xeon).", "PBEsol single points in our DFT code, with a search for lower electronic states (95 atoms): 556 s on 8 vCPUs (Intel Xeon).", "the phases, bands and saddle relaxed again in LDA, in our DFT code, with steps from PET-MAD (95 atoms): 3,345 s on 8 vCPUs (Intel Xeon).", "tighter LDA relaxations of the phases in our DFT code (95 atoms): 334 s on 8 vCPUs (Intel Xeon).", "LDA single points in our DFT code, with a search for lower electronic states (95 atoms): 491 s on 8 vCPUs (AMD EPYC).", "HSE06 single points in our DFT code, with a search for lower electronic states (95 atoms): 6,244 s on 16 vCPUs (Intel Xeon)."]}